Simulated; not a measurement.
{"step": "cyclo[CH2CHCHCHCHCH]* → C6H6* + H*", "abbreviations": {"C6H6": "benzene, C6H6"}, "face": "β-Mo₂N(001)", "about": "Part of a network of reactions for the thermal atomic layer deposition of Mo2N on itself. The slab was cut from the crystal at rev-vdW-DF2's lattice (a = 4.244, c = 7.987 Å), and is 10.3 Å thick, with its lowest 67% of atoms held and Mo and N outermost. In rev-vdW-DF2 it had the lowest surface energy of 12 endings with the film's own formula, of 8 low-index faces that aren't polar, each in its smallest cell. In rev-vdW-DF2's tests of this slab with Cl, CO and an adatom, a finer k-mesh than the energies' moved an energy of adsorption by up to 0.03 eV (1.3%), a wider cell (where the site was the same) by 0.01 eV (0.4%), and more held layers by 0.01 eV (0.6%), where the percentages are of those energies' mean size. In rev-vdW-DF2 3.5% of the bulk crystal's phonon modes are imaginary, down to 125i cm⁻¹, so it may distort, though this slab didn't. By that functional's static energies this ending would take up more N wherever the film is stable, so a lone fragment here binds to a face that would probably be partly covered. Vibrations are taken on a rigid slab, so by the reduced mass the stretch of a bond to one of its N, other than H's, can be a quarter or more too low. The film is taken to be this form of the crystal, though it may grow in another, or be amorphous.", "method": "Plane-wave PAW DFT in our DFT code. rev-vdW-DF2 made the structures and vibrations, from starts that learned potentials proposed, and r²SCAN+rVV10, optB88-vdW and RPBE are single points on those structures. optB88-vdW is close kin to rev-vdW-DF2, so their agreement shows little, and RPBE has no dispersion, so it binds large fragments too weakly. A star marks what is adsorbed. Each fragment is alone in its cell on a clean face, where a film that grows is crowded and rough. Energies are electronic, with no zero-point energy unless they say so. The slab is Mo72N36, with its lowest 72 atoms held, in a cell of 1.08 nm² by 27.5 Å, with a dipole correction. Its k-mesh is 2×2 shifted for structures and 3×3 shifted for energies, which are extrapolated from a Gaussian smearing of 0.2 eV. Each energy had a search for lower electronic states. rev-vdW-DF2's also tested for a magnet, and the other methods have spin only where it found one. Wavenumbers are with the slab held still, so by the reduced mass the stretch of a bond to one of its atoms is too low, by up to about half where that atom is much the lighter. Reactants and products are each at their lowest found, and apart, from runs that aren't among those timed here. Atoms count as bonded within 1.22 times the sum of their covalent radii plus 0.1 Å, and hollows of different stacking aren't told apart.", "search": "The learned potential PET-MAD began 18 scans and 40 guesses with the bonds half made, and refined the lowest, which it also tried at 24 other places. Another learned potential climbed from 32 copies of the lowest tops. DFT tried 3 of the lowest paths, and a lower one may exist. Moves between sites and conformers are taken to be faster than the step. One calculator jumped between all these structures, which is the likely cause of any warning on its trajectory's energy.", "known_errors": ["Against 15 barriers of small molecules on Ru, Rh, Ir and NiAl, derived from measurements (three are those of functionals that match molecular beams, one of them RPBE), the mean absolute error was 0.41 eV (46% of the mean size) in rev-vdW-DF2, 0.50 (55%) in r²SCAN+rVV10, 0.35 (39%) in optB88-vdW and 0.16 (18%) in RPBE. On average rev-vdW-DF2 put the 7 from the gas 0.56 eV (77%) too low, the 5 splittings on the surface 0.29 eV (31%) too low and the 3 recombinations 0.28 eV (22%) too high. In rev-vdW-DF2, 29 differences between them of over 0.2 eV (0.87 on average) were 58% off, and 86% had the right sign. So rev-vdW-DF2 missed our pass mark (0.2 eV and 25%, with differences under 50% off and 85% right in sign). RPBE met it. Trends between faces are barely tested. No measured case had a halogen, a precursor or a large ligand, or was on Mo or a silicide.", "A random 162 steps were searched again on PET-MAD alone, about three times as hard and from another seed. In rev-vdW-DF2 its top was over 0.1 eV lower (about 14% of a typical barrier) in 24, and that much higher in 11. Only 10 of the lower ones were converged saddles that lead to the products, and those were at most 0.5 eV lower.", "As a test of the program alone, VASP made r²SCAN+rVV10 single points on the same structures for 1099 steps of smaller fragments without spin. Its barriers differed from our DFT code's by a mean 0.004 eV (0.6% of their mean size), and by at most 0.03."], "outcome": "The top is a saddle that was converged on DFT's forces, with a negative curvature along its mode. DFT relaxations from its two sides gave the structures before and after it. Those could stop at 0.05 eV/Å, so either may be a shelf and no true minimum.", "top_above_the_reactants_eV": {"rev-vdW-DF2": 0.22, "r²SCAN+rVV10": 0.25, "optB88-vdW": 0.27, "RPBE": 0.29, "range": "0.07 eV, 27% of their mean size (0.05 eV without RPBE)"}, "reaction_energy_eV": {"rev-vdW-DF2": -0.7, "r²SCAN+rVV10": -0.68, "optB88-vdW": -0.65, "RPBE": -0.62, "range": "0.08 eV, 12% of their mean size (0.05 eV without RPBE)", "signs": "agree"}, "rates": {"about": "By transition-state theory, at kT/h over the highest in free energy of the top and the two sides, with no tunnelling, diffusion or count of equivalent paths. Where two fragments meet, a constant is per site, and is to be multiplied by both coverages. The adsorbate's atoms vibrate harmonically on a rigid slab, with imaginary modes and those under 50 cm⁻¹ raised to that, which understates the entropy of what is loosely bound.", "°C": [200, 300, 400], "forward": {"rev-vdW-DF2_zero_point_change_to_the_top_eV": -0.13, "rev-vdW-DF2_prefactor_over_the_top_at_300_°C_per_s": "5.0e+12", "log10_rate_constant_per_s": {"rev-vdW-DF2": [11.7, 11.9, 12.1], "r²SCAN+rVV10": [11.4, 11.7, 11.9], "optB88-vdW": [11.1, 11.5, 11.7], "RPBE": [11.0, 11.3, 11.6], "range": [0.7, 0.6, 0.5], "range_without_RPBE": [0.6, 0.4, 0.4]}}, "backward": {"rev-vdW-DF2_zero_point_change_to_the_top_eV": 0.04, "rev-vdW-DF2_prefactor_over_the_top_at_300_°C_per_s": "4.2e+12", "log10_rate_constant_per_s": {"rev-vdW-DF2": [2.4, 4.2, 5.4], "r²SCAN+rVV10": [2.3, 4.1, 5.4], "optB88-vdW": [2.4, 4.2, 5.4], "RPBE": [2.5, 4.3, 5.5], "range": [0.2, 0.2, 0.1], "range_without_RPBE": [0.1, 0.1, 0.0]}}}, "in_rev-vdW-DF2": {"apart": {"cyclo[CH2CHCHCHCHCH]*": "C to 1 Mo (×6); H to 1 Mo", "C6H6*": "C to 1 Mo (×6)", "H*": "H to 4 Mo"}, "along_the_path": {"before": {"eV_against_the_top_on_the_structures_mesh": -0.1, "parting_C7–H8_Å": 1.17, "bonded": "C to 1 Mo (×5); H to 1 Mo; C to 2 Mo"}, "top": {"eV_against_the_top_on_the_structures_mesh": 0.0, "parting_C7–H8_Å": 1.47, "bonded": "C to 1 Mo (×6); H to 1 Mo"}, "after": {"eV_against_the_top_on_the_structures_mesh": -0.82, "parting_C7–H8_Å": 2.73, "bonded": "C to 1 Mo (×6); H to 4 Mo"}}, "at_the_top": {"bonds_to_the_slab_Å": {"C1–Mo(s)": [2.48], "C3–Mo(s)": [2.5], "C5–Mo(s)": [2.24], "C7–Mo(s)": [2.45], "H8–Mo(s)": [1.82], "C10–Mo(s)": [2.37], "C12–Mo(s)": [2.23]}, "own_bonds_Å": {"C1–C3": 1.41, "C3–C5": 1.48, "C5–C7": 1.51, "C7–C10": 1.46, "C1–C12": 1.47, "C10–C12": 1.48}, "bader_charge_e": -0.98, "bader_charges_e": {"C1": -0.16, "C3": -0.15, "C5": -0.2, "C7": -0.1, "C10": -0.18, "C12": -0.18}, "work_function_eV": {"clean": 4.15, "with_it": 3.74}, "d_band_centre_of_the_bonded_atoms_when_clean_eV": -0.3, "largest_move_of_a_slab_atom_Å": 0.42, "wavenumbers_cm-1": "811i 121 135 156 266 315 366 480 503 551 563 604 706 708 741 801 813 832 840 885 917 968 1053 1082 1110 1128 1251 1269 1307 1337 1348 1421 1608 2975 2990 2998 3039 3052 3070", "structure_Å": "C1 0.00 0.00 1.96; H2 -0.24 -0.99 2.36; C3 -1.00 0.99 1.96; H4 -1.99 0.73 2.36; C5 -0.70 2.43 1.82; H6 -1.38 3.08 2.39; C7 0.75 2.81 1.99; H8 0.90 3.89 1.00; H9 0.95 3.57 2.76; C10 1.78 1.78 1.89; H11 2.73 2.01 2.38; C12 1.42 0.35 1.81; H13 2.11 -0.32 2.35; Mo(s) -1.17 -0.20 -0.22; Mo(s) -1.15 2.78 -0.35; Mo(s) 1.88 2.92 -0.18; Mo(s) 1.82 -0.12 -0.33"}}, "run_times": ["a search for a fragment's poses with the learned potential PET-MAD (121 atoms): 743 s on 16 vCPUs (AMD EPYC).", "a search for a step's saddles with the learned potential PET-MAD (121 atoms): 773 s on 16 vCPUs (Intel Xeon).", "rev-vdW-DF2 search for a saddle and its ends in our DFT code, with the learned potential PET-MAD choosing the steps (121 atoms): 1,179 s on 16 vCPUs (AMD EPYC).", "rev-vdW-DF2 relaxation of a slab in our DFT code (108 atoms): 56 s on 16 vCPUs (AMD EPYC).", "rev-vdW-DF2 single point on a slab in our DFT code, with a search for lower electronic states, 3 runs (108 to 121 atoms): 31 to 1,487 s each on 16 vCPUs (AMD EPYC, Intel Xeon).", "r²SCAN+rVV10 single point on a slab in our DFT code, with a search for lower electronic states, 2 runs (108 to 121 atoms): 227 to 684 s each on 16 vCPUs (AMD EPYC, Intel Xeon).", "optB88-vdW single point on a slab in our DFT code, with a search for lower electronic states, 2 runs (108 to 121 atoms): 95 to 140 s each on 16 vCPUs (Intel Xeon).", "RPBE single point on a slab in our DFT code, with a search for lower electronic states, 2 runs (108 to 121 atoms): 63 to 122 s each on 16 vCPUs (AMD EPYC, Intel Xeon).", "searches for saddles and their ends with a learned potential, and not DFT (121 atoms): 19 s on one shared H100.", "rev-vdW-DF2 force constants of an adsorbate by finite differences in our DFT code, 3 runs (121 atoms): 774 to 1,618 s each on 16 vCPUs (AMD EPYC, Intel Xeon)."]}